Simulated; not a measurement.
{"formula": "CuPtF6", "space_group": "P-1", "property": "band gap and magnetic moments under pressure", "method": {"name": "r²SCAN, from cells of slightly less and more volume with the shape and atoms relaxed, at 0 K", "program": "dft", "known_error": "In our tests of r²SCAN on nine mostly stiff crystals without moments, the gap's dE/d ln V was on average 1.0 eV from the measured one and its dE/dP 7 meV per GPa, though a soft crystal's error per GPa can be many times that, and those tests say nothing of a magnet's slopes."}, "notes": ["The slopes leave out spin–orbit coupling, which can change them.", "The remaining notes are on the crystal's structure and ground state.", "r²SCAN can choose the wrong magnetic order, or give one to a crystal that really has none."], "caution": "The crystal's structure or ground state is in some doubt; see the notes after the results.", "structure": {"cell": {"a": 4.939, "b": 4.906, "c": 9.615, "alpha": 75.77, "beta": 75.9, "gamma": 60.15}, "sites": [["Cu", "1a", 0, 0, 0], ["Cu", "1h", 0.5, 0.5, 0.5], ["Pt", "2i", 0.2173, 0.2725, 0.2502], ["F", "2i", 0.053, 0.357, 0.8754], ["F", "2i", 0.1521, 0.7593, 0.6253], ["F", "2i", 0.1944, 0.5432, 0.3732], ["F", "2i", 0.2517, -0.0118, 0.1264], ["F", "2i", 0.4204, 0.7032, 0.8703], ["F", "2i", 0.4905, 0.9057, 0.3727]], "relaxed_in": "r²SCAN", "starting_structure": "a measured one from the Crystallography Open Database"}, "values": {"gap_slope_with_pressure_meV_per_GPa": null, "gap_slope_with_log_volume_eV": null, "least_direct_gap_slope_with_log_volume_eV": null, "log_moment_slope_with_log_volume": null, "hydrostatic_bulk_modulus_GPa": null}, "ground_state": {"method": "r²SCAN", "program": "dft", "energy_above_hull_meV_per_atom": 0, "band_gap_eV": 0.83, "band_gap_with_spin_orbit_eV": 0.81, "magnetic_order": "ferromagnetic", "kind_of_order_is_decided_in_this_method": false}, "notes_on_the_results": {"notes": ["Under pressure the cell's shape doesn't follow smoothly, so the numbers that follow may be far off, and don't count as results. With 2% less and more volume (steps of 0.02 in ln V), and the shape and atoms relaxed, in the same magnetic order, the pressure changes by +0.94 and −0.78 GPa, which is a bulk modulus of 43.0 GPa. Each 1% of volume changes a by 0.54%, b by 0.50% and c by 0.09%, and the angles too. The r²SCAN gap changes by 0 meV when squeezed and by −1 meV when stretched, so dE/d ln V is −0.01 eV and dE/dP is 0.1 meV per GPa. The least direct gap changes by +8 meV when squeezed and by −8 meV when stretched, so its dE/d ln V is −0.40 eV and its dE/dP is 9.2 meV per GPa. The integral of the spin density's size, which is 0.14 μB per atom, changes by −0.01% when squeezed and by +0.02% when stretched, so d ln m/d ln V is 0.01. The net moment doesn't change.", "The remaining notes are on the crystal's structure and ground state.", "The magnetic order is undecided, since the lowest states are too close to rank with confidence.", "Without a U, the gap in r²SCAN of a compound with moments on an open d shell can be several times too narrow."]}, "run_times": {"this_property": ["r²SCAN relaxation in a fixed cell, 11 runs (16 atoms, 224 k-points, spin-polarised): from 28 s (1 step) to 91 s (9 steps) on 16 vCPUs (AMD EPYC), summing to 11 min.", "r²SCAN single point with band energies, 3 runs (16 atoms, 224 k-points, bands at 93 k-points, spin-polarised): 19 to 25 s each on 16 vCPUs (AMD EPYC), summing to 63 s.", "Together these used 3.3 vCPU-hours."]}}